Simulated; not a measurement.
{"material": "Pm-3m SrMg(100) on Pnma IrGe(011)", "family": "joints between two conductors", "design": {"substrate": "IrGe", "film": "SrMg", "fit": 1}, "method": "One abrupt interface between two stoichiometric slabs in vacuum, at 0 K, with the film strained to the substrate. Indices are on the axes of each space group's standard setting. Each crystal was relaxed beforehand in r²SCAN+rVV10 in VASP. The learned potential PET-MAD ranked its faces and endings, and with D3 chose the arrangement, and but for magnetic metals and some other magnets set the film's thinning and inner displacements and each slab's far face, which DFT holds as they are. r²SCAN+rVV10 in our DFT code (PAW, 480 eV, dipole correction) relaxed up to 6 Å on each side of the interface, and the same atoms of each slab alone, for up to three pairs of endings. The values are those of the pair with the highest work of separation less the cost of its two cuts, which is the potential's less what the bare slabs gain in DFT.", "check_against_measurements": {"summary": "The works were compared with published values for 30 pairs. The 6 pairs of solid elements, whose values rest on estimated surface energies, were 0.27 J/m² off (root mean square), but the 24 of a metal on a carbide, nitride or boride, mostly measured as liquid drops and then raised by 28% (the median by which the solid metals' calculated surface energies exceed their liquids' measured surface tensions), were 1.3 J/m² too high on average, and their differences hardly beat predicting none (1.15 against 1.26 J/m²). The work functions of 41 faces, nearly all of elements, were 0.31 eV off, and 0.11 eV too low on average. Works between other compounds, and the distance, are unchecked. About a fifth of the library was added after this comparison: most of its magnets, ordered alloys and semimetals, every crystal of over 24 atoms, and those with Pr, Nd or a noble gas.", "properties": {"work of separation": {"bar": "missed, with an error in a change of 1.18 J/m², against a bar of 0.45 and 1.44 for predicting no change", "least_change_taken_as_resolved": "1.45 J/m²"}, "contact potential": {"bar": "missed, with an error in a change of 0.41 eV, against a bar of 0.30 and 0.82 for predicting no change", "least_change_taken_as_resolved": "0.45 eV"}}}, "warnings": ["Nothing tests whether the two crystals would react, or whether this interface could be grown. Other faces, endings or oxygen contents can give very different values."], "caution": "Some of these results are doubtful; see the notes after them.", "substrate": {"formula": "IrGe", "space_group": "Pnma", "lattice_lengths_A": [5.56, 3.551, 6.255], "face": "(011)", "cells_in_the_ending": 1, "outer_planes_before_relaxing": "Ge₂, Ir₄ at 1.0 Å, Ge₂ at 2.0 Å", "bare_work_function_eV": 4.8}, "film": {"formula": "SrMg", "space_group": "Pm-3m", "lattice_lengths_A": [4.179, 4.179, 4.179], "face": "(100)", "cells_in_the_ending": 1, "outer_planes_before_relaxing": "Mg, Sr at 2.1 Å", "note": "The lattice lengths are the unstrained crystal's, and the bare levels the strained film's.", "bare_work_function_eV": 3.38}, "fit": "7 cells of SrMg(100) on 3 of IrGe(011), with [021] along [11-1], in 120.0 Å² and 138 atoms; the film is strained by +2.4% and −4.1% in the plane and +1.4% along its normal", "values": {"work_of_separation_J_per_m2": 2.82, "shortest_distance_across_A": 2.57, "contact_potential_eV": -1.42}, "standard_errors": {}, "definitions": {"work_of_separation_J_per_m2": "The energy to part the interface into two relaxed slabs, with the film still strained.", "shortest_distance_across_A": "The shortest distance between an atom of the substrate and one of the film.", "contact_potential_eV": "The film's work function less the substrate's, on the bare faces that join."}, "search": ["the learned potential PET-MAD, with D3's dispersion, relaxed 32 placings of 2 pairs of endings, and has a work of separation of 2.77 J/m² for this one", "IrGe ends, before relaxing and in one cell of its face, in Ge₂, Ir₄ at 1.0 Å, Ge₂ at 2.0 Å", "SrMg ends, before relaxing and in one cell of its face, in Mg, Sr at 2.1 Å"], "other_endings": ["in the same DFT with SrMg ending in Sr, Mg at 2.1 Å, which ranks 0.71 J/m² behind: contact potential −2.04 eV and work of separation 2.12 J/m² (its joined cell's furthest atom, of Sr, moved 0.90 Å)"], "bonding": "shortest distance across 2.57 Å (Mg–Ir, the film's atom first); contacts within 1.17 times their covalent radii and 0.7 Å of both atoms' shortest: Mg–Ir 19.2 per nm² at 2.57–3.14 Å, Mg–Ge 15.0 per nm² at 2.58–2.99 Å, Sr–Ge 8.3 per nm² at 2.98–3.34 Å, Sr–Ir 0.8 per nm² at 3.32 Å", "structure": {"cell_A": [[5.56, 7.192, 0.0], [-11.12, 7.192, 0.0], [0.0, 0.0, 35.84]], "symbols": "Ge Ge Ir Ir Ir Ir Ge Ge Ge Ge Ir Ir Ir Ir Ge Ge Ge Ge Ir Ir Ir Ir Ge Ge Ge Ge Ir Ir Ir Ir Ge Ge Ge Ge Ir Ir Ir Ir Ge Ge Ge Ge Ir Ir Ir Ir Ge Ge Ge Ge Ir Ir Ir Ir Ge Ge Ge Ge Ir Ir Ir Ir Ge Ge Ge Ge Ir Ir Ir Ir Ge Ge Ge Ge Ir Ir Ir Ir Ge Ge Ge Ge Ir Ir Ir Ir Ge Ge Ge Ge Ir Ir Ir Ir Ge Ge Sr Mg Sr Mg Sr Mg Sr Mg Sr Mg Sr Mg Sr Mg Sr Mg Sr Mg Sr Mg Sr Mg Sr Mg Sr Mg Sr Mg Sr Mg Sr Mg Sr Mg Sr Mg Sr Mg Sr Mg Sr Mg", "substrate_atoms": 96, "positions_from_the_learned_potential_A": [[-3.77, 7.34, 6.64], [-4.57, 10.93, 6.64], [-2.75, 9.42, 7.37], [-5.59, 5.83, 7.37], [-2.82, 12.48, 7.53], [-5.52, 8.88, 7.53], [-1.71, 7.36, 8.42], [-1.08, 10.95, 8.41], [-3.89, 9.11, 9.5], [-4.45, 12.71, 9.49], [-2.78, 11.13, 10.39], [-0.0, 7.54, 10.39], [-8.33, 7.1, 10.65], [-5.57, 10.7, 10.65], [-1.72, 9.14, 11.53], [-6.62, 5.54, 11.53], [-3.84, 10.86, 12.6], [-4.48, 7.27, 12.59], [-8.34, 5.71, 13.48], [0.01, 9.33, 13.47], [-2.77, 8.87, 13.75], [-5.56, 12.46, 13.75], [-1.65, 10.9, 14.66], [-1.06, 7.31, 14.59], [-3.85, 12.62, 15.67], [-4.46, 8.97, 15.63], [-2.7, 7.39, 16.52], [-5.6, 3.88, 16.79], [-2.82, 10.6, 16.83], [-5.51, 14.12, 16.87], [-7.37, 5.53, 17.77], [-1.14, 8.98, 17.73], [-9.33, 7.34, 6.64], [0.99, 3.74, 6.64], [-8.31, 9.42, 7.37], [-5.59, 13.02, 7.37], [2.74, 5.28, 7.53], [0.04, 1.69, 7.53], [-7.27, 7.36, 8.42], [-6.64, 10.95, 8.41], [-9.45, 9.11, 9.5], [1.11, 5.51, 9.49], [2.78, 3.94, 10.39], [-5.56, 7.54, 10.39], [2.78, 7.1, 10.65], [-0.01, 3.51, 10.65], [-7.28, 9.14, 11.53], [-6.62, 12.74, 11.53], [1.7, 3.66, 12.59], [-10.06, 7.25, 12.59], [2.78, 5.71, 13.48], [-5.57, 9.32, 13.47], [-8.36, 8.86, 13.74], [0.01, 5.26, 13.75], [-7.28, 10.89, 14.6], [-6.67, 7.31, 14.62], [1.72, 5.37, 15.67], [1.04, 1.79, 15.66], [-8.3, 7.48, 16.59], [-5.62, 10.99, 16.49], [-8.41, 10.54, 16.85], [0.09, 7.02, 16.77], [3.9, 5.37, 17.76], [-6.64, 9.06, 17.69], [1.79, 7.34, 6.64], [-4.57, 3.74, 6.64], [-2.75, 2.23, 7.37], [-0.03, 5.83, 7.37], [-2.82, 5.28, 7.53], [0.04, 8.88, 7.53], [3.85, 7.36, 8.42], [-1.08, 3.76, 8.41], [1.67, 9.11, 9.5], [-4.45, 5.51, 9.49], [-2.78, 3.94, 10.39], [-0.0, 0.34, 10.39], [-2.77, 7.1, 10.65], [-0.01, 10.7, 10.65], [-1.72, 1.95, 11.53], [-1.06, 5.54, 11.53], [-3.83, 3.68, 12.6], [1.08, 7.28, 12.59], [-2.77, 5.72, 13.5], [-0.01, 2.11, 13.48], [2.78, 8.87, 13.78], [-5.56, 5.27, 13.76], [-1.66, 3.7, 14.66], [4.45, 7.29, 14.67], [-3.88, 5.37, 15.66], [1.08, 9.08, 15.68], [2.82, 7.42, 16.67], [-0.03, 3.82, 16.68], [-2.82, 3.43, 16.86], [-5.51, 6.95, 16.81], [-1.55, 5.48, 17.75], [-1.16, 1.81, 17.75], [-9.02, 6.38, 29.2], [-5.84, 12.03, 27.1], [-9.02, 6.38, 24.99], [-6.01, 12.17, 22.94], [-9.0, 6.47, 21.11], [-4.47, 12.04, 18.52], [3.69, 7.4, 29.2], [1.31, 5.86, 27.1], [3.69, 7.41, 24.99], [1.45, 5.49, 22.45], [3.89, 7.17, 20.27], [1.33, 5.34, 18.49], [-0.28, 8.43, 29.2], [-2.67, 6.89, 27.1], [-0.28, 8.43, 24.99], [-4.27, 5.91, 21.68], [-1.03, 7.29, 20.43], [-4.01, 5.42, 18.47], [-4.26, 9.46, 29.2], [-6.64, 7.92, 27.1], [-4.25, 9.46, 24.99], [-6.58, 7.79, 22.88], [-4.21, 9.63, 21.43], [-6.14, 7.26, 19.63], [-8.23, 10.49, 29.2], [0.51, 1.75, 27.1], [-8.22, 10.49, 24.99], [0.6, 1.9, 22.69], [-7.7, 10.52, 20.36], [-9.77, 8.76, 18.46], [-1.08, 4.32, 29.2], [-3.46, 2.78, 27.1], [-1.07, 4.32, 24.99], [1.58, 9.73, 22.26], [-1.29, 3.66, 20.22], [1.46, 8.92, 18.48], [-5.05, 5.35, 29.2], [-1.87, 11.0, 27.1], [-5.05, 5.35, 24.99], [-1.67, 11.14, 23.14], [-0.88, 10.96, 19.95], [-3.97, 8.74, 18.33]], "relaxed_positions_A": [[-3.77, 7.34, 6.64], [-4.57, 10.93, 6.64], [-2.75, 9.42, 7.37], [-5.59, 5.83, 7.37], [-2.82, 12.48, 7.53], [-5.52, 8.88, 7.53], [-1.71, 7.36, 8.42], [-1.08, 10.95, 8.41], [-3.89, 9.11, 9.5], [-4.45, 12.71, 9.49], [-2.78, 11.13, 10.39], [-0.0, 7.54, 10.39], [-8.33, 7.1, 10.65], [-5.57, 10.7, 10.65], [-1.72, 9.14, 11.53], [-6.62, 5.54, 11.53], [-3.85, 10.86, 12.59], [-4.47, 7.28, 12.59], [-8.31, 5.71, 13.47], [-0.0, 9.33, 13.48], [-2.77, 8.89, 13.75], [-5.55, 12.47, 13.75], [-1.64, 10.9, 14.67], [-1.05, 7.32, 14.59], [-3.87, 12.65, 15.66], [-4.45, 8.99, 15.63], [-2.69, 7.39, 16.51], [-5.59, 3.9, 16.79], [-2.82, 10.64, 16.81], [-5.51, 14.17, 16.86], [-7.36, 5.55, 17.75], [-1.14, 9.01, 17.74], [-9.33, 7.34, 6.64], [0.99, 3.74, 6.64], [-8.31, 9.42, 7.37], [-5.59, 13.02, 7.37], [2.74, 5.28, 7.53], [0.04, 1.69, 7.53], [-7.27, 7.36, 8.42], [-6.64, 10.95, 8.41], [-9.45, 9.11, 9.5], [1.11, 5.51, 9.49], [2.78, 3.94, 10.39], [-5.56, 7.54, 10.39], [2.78, 7.1, 10.65], [-0.01, 3.51, 10.65], [-7.28, 9.14, 11.53], [-6.62, 12.74, 11.53], [1.69, 3.67, 12.57], [-10.05, 7.26, 12.58], [2.79, 5.71, 13.48], [-5.58, 9.31, 13.47], [-8.36, 8.88, 13.75], [0.01, 5.27, 13.76], [-7.29, 10.9, 14.61], [-6.67, 7.32, 14.63], [1.69, 5.4, 15.67], [1.06, 1.82, 15.66], [-8.31, 7.49, 16.59], [-5.62, 11.01, 16.47], [-8.42, 10.59, 16.86], [0.1, 7.07, 16.77], [3.92, 5.4, 17.74], [-6.64, 9.09, 17.67], [1.79, 7.34, 6.64], [-4.57, 3.74, 6.64], [-2.75, 2.23, 7.37], [-0.03, 5.83, 7.37], [-2.82, 5.28, 7.53], [0.04, 8.88, 7.53], [3.85, 7.36, 8.42], [-1.08, 3.76, 8.41], [1.67, 9.11, 9.5], [-4.45, 5.51, 9.49], [-2.78, 3.94, 10.39], [-0.0, 0.34, 10.39], [-2.77, 7.1, 10.65], [-0.01, 10.7, 10.65], [-1.72, 1.95, 11.53], [-1.06, 5.54, 11.53], [-3.84, 3.69, 12.59], [1.09, 7.28, 12.58], [-2.75, 5.72, 13.51], [-0.02, 2.1, 13.48], [2.77, 8.89, 13.77], [-5.55, 5.3, 13.76], [-1.66, 3.7, 14.68], [4.45, 7.29, 14.67], [-3.9, 5.4, 15.66], [1.1, 9.12, 15.68], [2.81, 7.42, 16.65], [-0.03, 3.81, 16.69], [-2.81, 3.49, 16.87], [-5.5, 7.0, 16.82], [-1.53, 5.52, 17.77], [-1.19, 1.82, 17.76], [-9.04, 6.37, 29.29], [-5.86, 12.02, 27.19], [-9.04, 6.37, 25.08], [-6.05, 12.16, 23.04], [-9.05, 6.47, 21.18], [-4.46, 12.08, 18.51], [3.67, 7.4, 29.29], [1.29, 5.85, 27.19], [3.67, 7.4, 25.08], [1.45, 5.47, 22.51], [3.87, 7.18, 20.34], [1.33, 5.38, 18.49], [-0.3, 8.42, 29.29], [-2.68, 6.88, 27.19], [-0.3, 8.43, 25.08], [-4.26, 5.91, 21.76], [-1.05, 7.3, 20.45], [-4.0, 5.46, 18.5], [-4.27, 9.45, 29.29], [-6.66, 7.91, 27.19], [-4.27, 9.45, 25.08], [-6.61, 7.78, 22.96], [-4.22, 9.61, 21.48], [-6.19, 7.28, 19.62], [-8.24, 10.48, 29.29], [0.49, 1.74, 27.19], [-8.24, 10.48, 25.08], [0.62, 1.94, 22.76], [-7.65, 10.55, 20.36], [-9.78, 8.79, 18.46], [-1.1, 4.31, 29.29], [-3.48, 2.77, 27.19], [-1.09, 4.32, 25.08], [1.55, 9.73, 22.3], [-1.26, 3.66, 20.25], [1.47, 8.97, 18.49], [-5.07, 5.34, 29.29], [-1.89, 10.99, 27.19], [-5.06, 5.34, 25.08], [-1.69, 11.13, 23.21], [-0.9, 10.99, 19.99], [-3.95, 8.76, 18.33]], "largest_force_eV_per_A": 0.019}, "notes_on_the_results": {"warnings": ["The joined cell has rearranged, moving an atom of Mg in SrMg by 3.1 Å, and another search could end elsewhere.", "In the joined cell, through much of the slab of SrMg, some distances between neighbours have changed by about 0.5 Å beyond any strain, so it may no longer have the structure that is named."]}, "run_times": ["structure search with the learned potential PET-MAD and D3 (138 atoms): 293 s on 16 vCPUs (AMD EPYC).", "r²SCAN+rVV10 relaxation of a slab in our DFT code, 3 runs (42 to 138 atoms): 79 to 1,600 s each on 16 vCPUs (AMD EPYC, Intel Xeon).", "r²SCAN+rVV10 single point of a slab in our DFT code (138 atoms): 897 s on 60 vCPUs (AMD EPYC).", "r²SCAN+rVV10 relaxation of a slab in our DFT code, 2 runs (96 to 138 atoms): 206 to 346 s each on 16 vCPUs (AMD EPYC).", "r²SCAN+rVV10 single point of a slab in our DFT code (96 atoms): 168 s on 16 vCPUs (AMD EPYC).", "r²SCAN+rVV10 single point of a slab in our DFT code, 2 runs (42 atoms): 150 to 151 s each on 16 vCPUs (AMD EPYC).", "r²SCAN+rVV10 single point of a slab in our DFT code (138 atoms): 217 s on 60 vCPUs (AMD EPYC)."]}